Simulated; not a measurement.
{"formula": "C12H10CdN6O3", "space_group": "P-1", "property": "spin–orbit splittings at the band edges", "method": {"name": "r²SCAN with spin–orbit coupling", "program": "dft", "known_error": "In our tests on 11 semiconductors with no atom heavier than tellurium, r²SCAN's split-off energies were typically 5% under the measured ones (in Carrier and Wei, arXiv:cond-mat/0403409), while its gaps are usually too narrow, and its spin splittings have had only one test against measurement (Sakano et al., arXiv:1205.3005)."}, "notes": ["The bands, and so the gap, were made self-consistent with spin–orbit coupling, with no atom moved.", "The crystal has an inversion, which with time reversal keeps every level twofold, so no band's spins are split.", "Coordinates of k are in the reciprocal axes of the conventional cell.", "The remaining notes are on the crystal's structure and ground state.", "In a crystal of molecules, the gap in r²SCAN+rVV10 was typically 35 to 45% narrower than by G₀W₀ in our tests."], "values": {"r²SCAN_gap_without_the_coupling_eV": 3.33, "r²SCAN_gap_with_the_coupling_eV": 3.33, "valence_top_at": "Γ", "conduction_bottom_at": "zone-boundary point k = (0.5, 0, 0)", "valence_spin_splitting_meV": 0, "valence_spin_splitting_coefficient_α_eV_Å": 0, "conduction_spin_splitting_meV": 0, "conduction_spin_splitting_coefficient_α_eV_Å": 0}, "structure": {"cell": {"a": 7.442, "b": 9.552, "c": 9.605, "alpha": 76.76, "beta": 90.02, "gamma": 74.07}, "sites": [["Cd", "2i", 0.0953, 0.267, 0.1304], ["C", "2i", 0.0361, 0.2064, 0.6096], ["C", "2i", 0.0748, 0.1931, 0.4703], ["C", "2i", 0.1002, 0.6691, 0.3712], ["C", "2i", 0.1482, 0.5815, 0.6253], ["C", "2i", 0.1966, 0.5622, 0.49], ["C", "2i", 0.2153, 0.0606, 0.4426], ["C", "2i", 0.2547, 0.8268, 0.9502], ["C", "2i", 0.2908, 0.6673, 0.0303], ["C", "2i", 0.2951, 0.9337, 0.552], ["C", "2i", 0.3858, 0.9495, 0.2756], ["C", "2i", 0.4254, 0.8127, 0.5195], ["C", "2i", 0.471, 0.82, 0.3784], ["O", "2i", 0.1001, 0.8865, 0.8784], ["O", "2i", 0.259, 0.1945, 0.9409], ["O", "2i", 0.3785, 0.8914, 0.9597], ["N", "2i", 0.0146, 0.7, 0.6443], ["N", "2i", 0.1728, 0.5881, 0.0146], ["N", "2i", 0.2426, 0.4556, 0.1049], ["N", "2i", 0.2626, 0.0667, 0.3071], ["N", "2i", 0.3975, 0.4543, 0.1731], ["N", "2i", 0.4309, 0.5866, 0.1279], ["H", "2i", 0.1088, 0.1211, 0.702], ["H", "2i", 0.1303, 0.6568, 0.2639], ["H", "2i", 0.2184, 0.5005, 0.722], ["H", "2i", 0.2547, 0.928, 0.661], ["H", "2i", 0.2754, 0.0892, 0.9386], ["H", "2i", 0.3061, 0.4654, 0.4774], ["H", "2i", 0.3886, 0.1941, 0.9624], ["H", "2i", 0.4168, 0.9606, 0.1645], ["H", "2i", 0.4311, 0.2712, 0.6549], ["H", "2i", 0.4879, 0.7149, 0.6055]], "relaxed_in": "r²SCAN+rVV10", "starting_structure": "a measured one from the Crystallography Open Database"}, "ground_state": {"method": "r²SCAN+rVV10", "program": "dft", "energy_above_hull_meV_per_atom": 211, "magnetic_order": "none"}, "notes_on_the_results": {"notes": ["Without the coupling, neither edge is a threefold level that lies clear of the other bands, so no split-off energy is given."]}, "run_times": {"this_property": ["r²SCAN single point, 2 runs (64 atoms): 15 s (60 k-points) and 22 s (18 k-points) on 16 vCPUs.", "r²SCAN single point with band energies, 3 runs (64 atoms, 18 k-points): from 27 s (bands at 15 k-points) to 44 s (bands at 79 k-points) on 16 vCPUs (Intel Xeon), summing to 1.8 min.", "r²SCAN+SOC single point with band energies (64 atoms, 18 k-points, with a search for the band edges over many further k-points): 54 s on 16 vCPUs (Intel Xeon).", "Together these used 54 vCPU-minutes."]}}